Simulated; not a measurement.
{"material": "amorphous SiO₂/largely crystalline HfO₂ with an oxide layer of 75% Mo and 25% Pb", "family": "dipole layers between amorphous silica and largely crystalline hafnia", "design": {"dopant": "Mo", "codopant": "Pb", "share": 25}, "added_cations_1e14_per_cm2": {"Mo": 5.44, "Pb": 1.81}, "method": "Learned potentials made this structure. NEP89 quenched the two films, and PET-MAD relaxed them, and then, with every mass set to 25 u, melted the middle of the stack at 5000 K, held it at 3200 K for 4.5 ps, cooled it to 1400 K in 9 ps and then to 100 K, and relaxed it. r²SCAN at 500 eV (PAW, Γ point, dipole correction) then relaxed it for up to 12 steps, towards 0.12 eV/Å. Atoms tagged 0 stayed where the potentials put them, and those tagged 2 moved as one body. The undoped stacks' and crystalline oxides' values were calculated beforehand in the DFT code, with the same PAW files. A threshold shift is the vacuum step of a blank, which is the same stack with a layer of HfO₂, less this stack's.", "check_against_measurements": "This method missed its check: for six elements, differences between mean shifts were 0.32 V off, where 0.25 was allowed and predicting no change gives 0.44. That supports a large change's direction, and not its size. The other quantities are unchecked. No measured shift was compared for Mo. No measured shift was compared for Pb.", "limits": "There is no silicon channel, gate metal or fixed charge, and the layer was put at the interface by hand. The potentials have no explicit long-range electrostatics. PET-MAD's energies favour large dipoles more than r²SCAN's do, so it probably exaggerates differences between layers. The slab's free faces can set its gap. The melt's height is fixed by an assumed volume for each oxide, which the added thickness mostly repeats.", "note": "This is one small glass. Its step scatters from glass to glass by 0.6 to 1.2 V, depending on the layer, so only the mean of many is a prediction. A state's shares are as the DFT code divides it among the atoms, and another division would give other shares.", "zero_of_the_shifts": "The blank only adds HfO₂ to HfO₂, which should shift nothing, yet its vacuum step lies 0.26 ± 0.05 V from that of the stack with no layer, for an unknown cause. So the zero of these shifts is unsure by about that much, and those from the blank were mostly more negative than the measured ones.", "threshold_shift_of_all_cells_V": {"mean": -0.467, "standard_error": 0.072, "cells": 124, "mean_from_the_stack_with_no_layer": -0.209}, "r2SCAN": {"vacuum_step_hafnia_less_silica_eV": -1.343, "slab_gap_eV": 2.686, "highest_filled_state_shares": {"O": 0.95, "Si": 0.0, "Hf": 0.04, "Mo": 0.0, "Pb": 0.0}, "lowest_empty_state_shares": {"O": 0.41, "Si": 0.01, "Hf": 0.01, "Mo": 0.56, "Pb": 0.01}, "threshold_shift_V": -0.337, "largest_force_left_eV_per_angstrom": 0.089, "dopants": {"Mo": {"effective_coordination_number": 3.98, "oxygen_bond_angstrom": 1.791, "share_of_its_oxygens_on_Si": 0.27, "share_of_its_oxygens_on_Hf": 0.27}, "Pb": {"effective_coordination_number": 3.46, "oxygen_bond_angstrom": 2.381, "share_of_its_oxygens_on_Si": 0.0, "share_of_its_oxygens_on_Hf": 0.43}}, "Si_O_Si_bridges": 44, "oxygens_on_one_Si": 8, "O_O_bonds": 0}, "structure_from_the_learned_potentials": {"cell_angstrom": [10.5, 10.5, 31.0], "elements": "O O Si O O Si O Si Si O O O Si O O O O O O O O O O Si O O O O O Si Si O Si Si O O O O Si O O O O Si Si O Si Si Si O O Si Si O Si O O O Si O O O Si O Si O O Si O O O Si O O Hf O O O Hf O Hf O O O O O O Hf O O Hf O O O O O Hf O Hf O Hf O Hf O Hf Hf O Hf Hf Hf O Hf O O Hf O O Hf O Hf O Hf O O O O O O O O Hf Hf O Hf O O O O Hf O Hf O O O O Mo O Mo O O O O O O O O O O O Mo Mo O O Mo Pb O Pb O Mo O O O", "tags": "1011100100000111101111000110011001011110001000101000001011010010000110101212212112111221121111211222112222122221212121221122122111121112222112121111111111111111111111111111", "positions_angstrom": [[7.211, 8.07, 11.664], [4.267, 9.809, 8.941], [3.11, 1.445, 11.709], [10.302, 2.796, 13.853], [1.89, 2.252, 12.379], [1.011, 0.326, 6.894], [6.202, 9.382, 7.02], [6.014, 2.822, 11.436], [4.406, 6.244, 7.362], [1.91, 1.123, 5.792], [3.037, 5.492, 7.753], [6.726, 3.792, 5.333], [10.164, 8.204, 6.781], [1.07, 6.341, 10.12], [10.36, 8.094, 14.976], [3.227, 0.022, 12.512], [9.824, 1.672, 11.597], [7.624, 4.59, 7.751], [2.29, 9.094, 10.509], [8.609, 10.105, 10.628], [4.504, 2.272, 11.638], [2.748, 1.132, 10.166], [8.337, 10.475, 8.011], [10.288, 6.881, 9.322], [7.386, 8.302, 9.059], [1.966, 3.946, 9.511], [8.253, 3.563, 15.304], [5.408, 3.419, 7.614], [9.9, 5.67, 8.316], [3.175, 9.018, 11.869], [5.863, 8.243, 12.473], [10.489, 1.35, 7.599], [3.357, 1.663, 6.319], [1.508, 4.909, 10.718], [8.288, 2.269, 6.679], [0.322, 4.108, 11.502], [2.717, 5.323, 11.735], [8.545, 6.479, 13.636], [8.156, 8.534, 10.473], [9.252, 4.658, 5.829], [2.946, 2.609, 7.6], [0.332, 9.541, 6.168], [4.692, 8.649, 11.45], [2.288, 4.052, 7.928], [7.985, 3.82, 6.361], [8.599, 2.178, 9.315], [8.543, 1.24, 10.713], [4.647, 9.438, 7.4], [2.779, 10.204, 9.431], [0.233, 6.815, 6.146], [1.908, 10.267, 8.118], [6.268, 4.406, 8.604], [8.918, 1.454, 7.917], [4.84, 5.424, 5.996], [9.929, 3.386, 15.315], [10.433, 8.205, 8.395], [2.633, 7.88, 12.857], [6.338, 3.46, 12.93], [7.622, 9.087, 7.674], [9.317, 7.408, 10.5], [4.16, 0.255, 6.547], [5.475, 5.844, 8.571], [0.33, 2.712, 12.332], [4.175, 7.852, 7.153], [10.364, 5.351, 6.784], [8.543, 8.26, 6.621], [1.026, 4.237, 6.927], [2.394, 6.28, 13.011], [3.284, 5.718, 14.253], [4.233, 2.712, 5.403], [6.229, 3.82, 10.144], [5.255, 3.833, 6.018], [6.705, 5.783, 17.749], [6.736, 0.821, 25.607], [6.834, 2.697, 21.444], [6.74, 4.32, 25.617], [1.485, 0.819, 25.608], [0.45, 2.798, 19.794], [2.781, 9.561, 25.238], [8.568, 9.746, 20.4], [6.912, 6.075, 21.58], [9.507, 2.569, 23.848], [6.146, 0.813, 21.905], [8.33, 6.042, 20.041], [3.044, 9.295, 19.394], [9.178, 7.821, 25.66], [6.785, 6.067, 23.655], [7.924, 9.779, 18.467], [5.546, 4.377, 22.002], [6.781, 9.57, 23.65], [1.751, 6.118, 21.482], [0.425, 0.78, 22.051], [3.055, 6.274, 19.755], [2.926, 7.924, 21.678], [6.786, 2.577, 23.653], [0.327, 6.081, 20.068], [9.526, 4.325, 20.486], [1.533, 6.065, 23.655], [2.783, 2.564, 25.241], [6.737, 7.822, 25.609], [6.913, 9.474, 21.515], [8.056, 4.394, 21.884], [8.033, 9.567, 25.234], [4.253, 9.563, 23.848], [0.119, 0.818, 24.134], [8.034, 2.567, 25.238], [8.099, 7.752, 21.876], [8.034, 6.068, 25.24], [2.782, 6.062, 25.243], [0.118, 7.818, 24.134], [3.927, 7.815, 25.665], [4.31, 7.895, 20.184], [3.931, 4.313, 25.667], [6.128, 9.161, 19.592], [5.368, 7.815, 24.138], [0.384, 7.746, 22.065], [4.256, 6.065, 23.855], [9.511, 2.025, 18.382], [1.485, 7.814, 25.61], [0.122, 4.318, 24.138], [5.578, 2.911, 19.912], [1.819, 9.731, 21.54], [9.178, 0.815, 25.659], [9.505, 9.569, 23.842], [5.532, 6.179, 20.077], [3.926, 0.81, 25.661], [1.536, 2.574, 23.654], [2.8, 0.94, 21.149], [0.352, 4.323, 22.029], [2.187, 0.75, 17.726], [4.342, 4.506, 20.145], [5.372, 4.317, 24.142], [2.786, 4.219, 21.385], [1.544, 2.44, 21.484], [7.665, 9.557, 16.387], [4.258, 2.567, 23.854], [1.532, 9.566, 23.651], [9.181, 4.316, 25.661], [5.367, 0.815, 24.135], [5.539, 7.934, 21.938], [9.578, 7.81, 20.489], [1.489, 4.317, 25.616], [8.834, 7.861, 18.462], [9.506, 6.068, 23.851], [8.463, 2.541, 20.253], [1.441, 9.793, 18.302], [4.988, 0.06, 16.056], [6.238, 9.67, 15.337], [4.052, 6.244, 16.677], [6.116, 9.503, 13.498], [0.646, 9.148, 20.007], [1.524, 8.552, 17.157], [5.676, 7.981, 15.653], [10.215, 2.431, 16.561], [8.872, 6.339, 16.312], [7.088, 1.611, 11.32], [0.824, 6.123, 13.291], [9.158, 4.351, 18.32], [5.41, 2.754, 15.835], [6.678, 2.868, 14.687], [8.353, 6.013, 17.944], [6.016, 5.069, 15.127], [7.036, 1.174, 14.561], [4.856, 6.304, 15.107], [4.478, 1.757, 18.133], [3.496, 3.8, 18.456], [2.114, 5.391, 17.688], [10.085, 0.055, 18.217], [9.971, 6.503, 14.546], [0.115, 4.834, 15.469], [5.388, 6.988, 13.341], [7.715, 1.19, 18.125]]}, "structure_after_r2SCAN": {"cell_angstrom": [10.5, 10.5, 31.0], "elements": "O O Si O O Si O Si Si O O O Si O O O O O O O O O O Si O O O O O Si Si O Si Si O O O O Si O O O O Si Si O Si Si Si O O Si Si O Si O O O Si O O O Si O Si O O Si O O O Si O O Hf O O O Hf O Hf O O O O O O Hf O O Hf O O O O O Hf O Hf O Hf O Hf O Hf Hf O Hf Hf Hf O Hf O O Hf O O Hf O Hf O Hf O O O O O O O O Hf Hf O Hf O O O O Hf O Hf O O O O Mo O Mo O O O O O O O O O O O Mo Mo O O Mo Pb O Pb O Mo O O O", "tags": "1011100100000111101111000110011001011110001000101000001011010010000110101212212112111221121111211222112222122221212121221122122111121112222112121111111111111111111111111111", "positions_angstrom": [[7.25, 8.229, 11.695], [4.267, 9.809, 8.941], [3.101, 1.533, 11.705], [10.38, 3.022, 13.887], [1.88, 2.371, 12.33], [1.011, 0.326, 6.894], [6.202, 9.382, 7.02], [6.025, 2.876, 11.467], [4.406, 6.244, 7.362], [1.91, 1.123, 5.792], [3.037, 5.492, 7.753], [6.726, 3.792, 5.333], [10.164, 8.204, 6.781], [1.105, 6.392, 10.088], [10.518, 8.439, 14.703], [3.158, 0.139, 12.557], [9.787, 1.797, 11.66], [7.624, 4.59, 7.751], [2.33, 9.148, 10.542], [8.662, 10.163, 10.612], [4.511, 2.338, 11.67], [2.786, 1.17, 10.16], [8.337, 10.475, 8.011], [10.288, 6.881, 9.322], [7.386, 8.302, 9.059], [1.99, 3.976, 9.522], [8.329, 3.819, 15.298], [5.408, 3.419, 7.614], [9.9, 5.67, 8.316], [3.213, 9.146, 11.905], [5.947, 8.523, 12.54], [10.489, 1.35, 7.599], [3.357, 1.663, 6.319], [1.546, 4.973, 10.714], [8.288, 2.269, 6.679], [0.322, 4.222, 11.486], [2.758, 5.392, 11.73], [8.622, 6.708, 13.65], [8.183, 8.589, 10.463], [9.252, 4.658, 5.829], [2.946, 2.609, 7.6], [0.332, 9.541, 6.168], [4.767, 8.924, 11.524], [2.288, 4.052, 7.928], [7.985, 3.82, 6.361], [8.599, 2.178, 9.315], [8.553, 1.295, 10.741], [4.647, 9.438, 7.4], [2.79, 10.236, 9.433], [0.233, 6.815, 6.146], [1.908, 10.267, 8.118], [6.268, 4.406, 8.604], [8.918, 1.454, 7.917], [4.84, 5.424, 5.996], [10.007, 3.697, 15.318], [10.433, 8.205, 8.395], [2.746, 7.959, 12.862], [6.352, 3.579, 12.936], [7.622, 9.087, 7.674], [9.312, 7.426, 10.492], [4.16, 0.255, 6.547], [5.475, 5.844, 8.571], [0.325, 2.845, 12.347], [4.175, 7.852, 7.153], [10.364, 5.351, 6.784], [8.543, 8.26, 6.621], [1.026, 4.237, 6.927], [2.47, 6.366, 13.007], [3.407, 5.857, 14.243], [4.233, 2.712, 5.403], [6.236, 3.838, 10.147], [5.255, 3.833, 6.018], [6.999, 6.423, 17.82], [7.054, 1.437, 25.707], [7.126, 3.294, 21.536], [7.057, 4.937, 25.717], [1.802, 1.435, 25.708], [0.738, 3.404, 19.884], [3.098, 10.178, 25.339], [8.838, 10.315, 20.48], [7.207, 6.678, 21.669], [9.824, 3.185, 23.948], [6.44, 1.414, 22.006], [8.616, 6.648, 20.13], [3.352, 9.836, 19.351], [9.495, 8.437, 25.76], [7.102, 6.684, 23.755], [8.178, 10.329, 18.531], [5.841, 4.984, 22.092], [7.099, 10.187, 23.75], [2.048, 6.723, 21.578], [0.728, 1.4, 22.148], [3.339, 6.836, 19.843], [3.219, 8.549, 21.73], [7.103, 3.194, 23.753], [0.624, 6.675, 20.169], [9.81, 4.922, 20.575], [1.85, 6.681, 23.755], [3.101, 3.181, 25.341], [7.054, 8.438, 25.709], [7.199, 10.067, 21.61], [8.352, 4.995, 21.974], [8.35, 10.184, 25.334], [4.57, 10.18, 23.948], [0.436, 1.435, 24.234], [8.351, 3.183, 25.338], [8.395, 8.35, 21.982], [8.351, 6.684, 25.34], [3.099, 6.679, 25.343], [0.436, 8.434, 24.234], [4.244, 8.431, 25.766], [4.61, 8.476, 20.25], [4.249, 4.929, 25.767], [6.403, 9.728, 19.686], [5.685, 8.431, 24.238], [0.684, 8.366, 22.155], [4.573, 6.682, 23.955], [9.774, 2.553, 18.494], [1.802, 8.431, 25.71], [0.439, 4.934, 24.238], [5.872, 3.492, 20.008], [2.091, 10.344, 21.647], [9.495, 1.432, 25.759], [9.822, 10.185, 23.942], [5.824, 6.763, 20.162], [4.243, 1.426, 25.761], [1.853, 3.191, 23.754], [3.075, 1.534, 21.175], [0.643, 4.928, 22.118], [2.404, 1.373, 17.813], [4.64, 5.081, 20.259], [5.69, 4.934, 24.242], [3.084, 4.814, 21.503], [1.839, 3.053, 21.568], [7.67, 9.938, 16.543], [4.575, 3.184, 23.954], [1.849, 10.182, 23.752], [9.498, 4.932, 25.761], [5.684, 1.432, 24.236], [5.833, 8.531, 22.032], [9.865, 8.415, 20.589], [1.806, 4.934, 25.716], [9.163, 8.43, 18.534], [9.823, 6.684, 23.951], [8.742, 3.132, 20.342], [1.733, 10.364, 18.37], [5.006, 0.363, 16.085], [6.276, 9.957, 15.43], [4.133, 6.544, 16.686], [6.252, 9.758, 13.57], [0.96, 9.744, 20.094], [1.705, 9.188, 17.159], [5.711, 8.268, 15.696], [10.348, 2.844, 16.622], [9.175, 6.879, 16.356], [7.093, 1.658, 11.353], [0.897, 6.257, 13.27], [9.44, 4.957, 18.404], [5.471, 3.054, 15.874], [6.738, 3.116, 14.725], [8.655, 6.615, 18.007], [6.142, 5.348, 15.171], [7.1, 1.422, 14.653], [4.938, 6.543, 15.112], [4.69, 2.248, 18.281], [3.719, 4.283, 18.636], [2.287, 5.811, 17.872], [10.338, 0.607, 18.332], [10.073, 6.813, 14.509], [0.161, 5.153, 15.456], [5.461, 7.264, 13.407], [7.973, 1.731, 18.222]]}, "run_times": ["melt and quench of 2 cells with the learned potential PET-MAD, 64 runs (172 atoms): 2,298 to 9,386 s each on 4 vCPUs (AMD EPYC, Intel Xeon).", "r²SCAN relaxation, 128 runs (172 atoms): 112 to 1,208 s each on 16 vCPUs (AMD EPYC, Intel Xeon).", "HSE06 single point, 4 runs (172 atoms): 526 to 946 s each on 16 vCPUs (AMD EPYC, Intel Xeon)."]}